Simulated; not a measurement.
{"formula": "RbMnOsO6", "space_group": "P312", "property": "effective masses", "method": {"name": "r²SCAN without spin–orbit coupling or phonons, as the bare bands' conductivity masses, averaged over each edge's carriers at 300 K", "program": "The DFT code and BoltzTraP2 26.3.1"}, "notes": ["A carrier's mass is the harmonic mean over directions.", "The distance to the next band is the least at one k-point, among the states within 0.1 eV of the edge.", "The masses are averaged over magnetic domains.", "Spin–orbit coupling on its heavy atoms can change the masses markedly.", "The moments are held in their order, which a real crystal may have lost at 300 K. Another order, even of nearly the same energy, can halve or double a heavy mass.", "Values are capped at 50 mₑ. A heavier mass is only rough, and the interpolation's noise can make it far too light.", "The magnetic cell is 4 times as large as the crystal's primitive cell. That folds the bands, so the next band can be the same one, brought from another wavevector.", "The remaining notes are on the crystal's structure and ground state.", "With spin–orbit coupling a gap in r²SCAN is usually too narrow, so it needn't be nearer the real one than the gap without.", "The magnetic orders were compared without spin–orbit coupling, which is strong on Os, and can change which is lowest.", "r²SCAN can choose the wrong magnetic order, or give one to a crystal that really has none."], "caution": "Some of these results are doubtful; see the notes after them.", "structure": {"cell": {"a": 5.076, "c": 6.237}, "sites": [["Rb", "1a", 0, 0, 0], ["Mn", "1d", "1/3", "2/3", 0.5], ["Os", "1f", "2/3", "1/3", 0.5], ["O", "6l", 0.3986, 0.0002, 0.67]], "relaxed_in": "r²SCAN", "starting_structure": "a calculated one from the Alexandria database"}, "values": {"electron_mass_mₑ": 7.2, "electron_masses_by_direction_mₑ": {"in the ab plane": 5.1, "along c": 40}, "electron_density_of_states_mass_mₑ": 8.3, "effective_density_of_conduction_states_at_300_K_per_cm3": 6e+20, "distance_to_the_next_conduction_band_of_its_spin_eV": 0.0, "hole_mass_mₑ": "over 50", "hole_masses_by_direction_mₑ": {"in the ab plane": 45, "along c": "over 50"}, "hole_density_of_states_mass_mₑ": 21, "effective_density_of_valence_states_at_300_K_per_cm3": 2.5e+21, "distance_to_the_next_valence_band_of_its_spin_eV": 0.0}, "ground_state": {"method": "r²SCAN", "program": "dft", "energy_above_hull_meV_per_atom": 64, "magnetic_order": "antiferromagnetic"}, "notes_on_the_results": {"notes": ["Holes: 45.4 mₑ in the ab plane and 69 along c, with a harmonic mean of 51. Their density-of-states mass, with all bands and valleys, is 21.3 mₑ. At the edge's own wavevector, the next band of its spin lies 0.04 eV lower. Among the states within 0.1 eV of the edge, that vertical distance falls to zero.", "The gap of these bands, 0.65 eV, is well under HSE06's, 1.78, but HSE06 can overstate the gaps of such compounds, so either may be the nearer.", "The remaining notes are on the crystal's structure and ground state.", "In its magnetic order, a distortion shifts atoms by up to 0.05 Å, which is averaged out in the structure that is given.", "The ground state's band edges weren't searched for again with spin–orbit coupling, so its gap with that may be too wide.", "Without a U, the gap in r²SCAN of a compound with moments on an open d shell can be several times too narrow."], "on_the_method": {"known_error": "We have no test on magnets or on bands as narrow as its electrons' and holes', whose masses depend strongly on the functional, and whose real carriers often hop as small polarons."}}, "run_times": {"this_property": ["r²SCAN single point with band energies, 6 runs (36 atoms, 128 k-points, spin-polarised): from 85 s (bands at 30 k-points) to 10 min (bands at 320 k-points) on 16 vCPUs (Intel Xeon), summing to 28 min.", "BoltzTraP2, band interpolation and Boltzmann transport (36 atoms, 18 bands, 247 irreducible k-points): 6 s on 4 vCPUs (Intel Xeon).", "Together these used 7.5 vCPU-hours."]}}